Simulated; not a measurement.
{"formula": "YMgPd2", "space_group": "P4/mmm", "property": "relaxed structure and formation energy", "method": {"name": "r²SCAN", "program": "dft", "known_error": "On alloys and other crystals with few anions or none in our tests, it missed measured formation enthalpies by 0.05 eV per atom and volumes by 1.5% on average. Its competing phases and elements may have used any of our builds. Put on one zero, their energies agreed within 0.13 meV per atom in nine of ten, but about one magnetic run in fifty ended in another state."}, "notes": ["A learned potential took the relaxation's first steps, and DFT finished it. No distortion of lower symmetry was looked for, except any that an order of spins or orbitals brings, so the crystal may be unstable against one.", "The hull is built from a list of measured and predicted phases of these elements, in the same method. Most of those were relaxed by a learned potential and then loosely by DFT, which in a few left the potential's cell as it was.", "In our tests the cohesive energies of 22 transition metals missed by 0.4 eV per atom on average, and a compound carries its elements' errors in proportion.", "The states at the Fermi level are averaged over about 0.1 eV.", "The formation energy is relative to hcp Y (ferromagnetic in r²SCAN, unlike the real metal; the moments lower that metal by about 40 meV per Y atom), hcp Mg and fcc Pd (ferromagnetic in r²SCAN, unlike the real metal; the moments lower that metal by about 10 meV per Pd atom)."], "values": {"formation_energy_eV_per_atom": -0.781, "energy_above_hull_meV_per_atom": 38, "cohesive_energy_eV_per_atom": 4.29, "band_gap_eV": 0.0, "states_at_fermi_level_per_eV_per_atom": 0.34, "unenhanced_sommerfeld_coefficient_mJ_per_K2_per_mol_of_atoms": 0.81, "density_g_per_cm3": 7.23, "volume_Å3_per_atom": 18.71, "magnetic_order": "none", "dimensions_of_bonding": 3, "is_polar": false, "nearest_neighbours_Å": {"Mg–Pd": 2.81, "Y–Pd": 2.99}, "neighbours": {"Y": "8 Pd at 2.99 Å, 2 Mg at 3.27 Å and 4 Y at 3.38 Å", "Mg": "8 Pd at 2.81 Å and 2 Y at 3.27 Å", "Pd": "4 Mg at 2.81 Å, 5 Pd (1 at 2.95 and 4 at 3.38 Å) and 4 Y at 2.99 Å"}, "shortest_distances_of_other_pairs_Å": {"Mg–Mg": 3.38}, "lowest_mixture_of_other_formulas": [{"formula": "MgPd", "space_group": "Pm-3m", "share_of_atoms": 0.5, "formation_energy_eV_per_atom": -0.717, "structure_is_from": "the Materials Project"}, {"formula": "YPd", "space_group": "Cmcm", "share_of_atoms": 0.5, "formation_energy_eV_per_atom": -0.921, "structure_is_from": "the Materials Project"}], "energy_above_that_mixture_meV_per_atom": 38}, "structure": {"cell": {"a": 3.383, "c": 6.537}, "sites": [["Y", "1a", 0, 0, 0], ["Mg", "1b", 0, 0, 0.5], ["Pd", "2h", 0.5, 0.5, 0.2747]], "relaxed_in": "r²SCAN", "before_relaxation": {"source": "a calculated one from the Alexandria database", "space_group": "P4/mmm", "cell": {"a": 3.379, "c": 6.663}, "sites": [["Y", "1a", 0, 0, 0], ["Mg", "1b", 0, 0, 0.5], ["Pd", "2h", 0.5, 0.5, 0.2739]]}}, "notes_on_the_results": {"notes": ["Another structure of this formula, one built by analogy with a form of ErMgPd₂, in space group Fm-3m, lies 10 meV per atom below the crystal. That structure has a formation energy of −0.791 eV per atom and 19.0 Å³ per atom, and is listed with 4 atoms in its primitive cell. On its own mesh of k-points, that structure's gap is zero in r²SCAN.", "No lower state came from starting with parallel or opposed spins."]}, "run_times": {"relaxation_and_ground_state": ["The learned potential PET-MAD, first guess at the structure, which DFT may not use (4 atoms): 9 s on 4 vCPUs (AMD EPYC).", "r²SCAN single point, 11 runs: from 4 s (4 atoms, 432 k-points, light settings) to 18 s (8 atoms, 256 k-points, spin-polarised, light settings) on 4 vCPUs (Intel Xeon), summing to 2.0 min.", "r²SCAN relaxation (4 atoms, 486 k-points, 6 steps): 16 s on 4 vCPUs (Intel Xeon).", "r²SCAN relaxation (4 atoms, 2,744 k-points, 5 steps): 11 s on 16 vCPUs (Intel Xeon).", "r²SCAN single point with band energies (4 atoms, 576 k-points, bands at 270 k-points): 14 s on 4 vCPUs (Intel Xeon).", "Together these used 14 vCPU-minutes."]}}